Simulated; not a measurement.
{"formula": "HgGeF5", "space_group": "P-1", "property": "refractive index and optical absorption", "method": {"name": "r²SCAN+rVV10 by independent particles, moved to HSE06's gap, without excitons, local fields, phonons or spin–orbit coupling", "program": "dft", "known_error": "In our tests on 54 crystals with direct gaps over 1.2 eV, it missed the refractive index measured below the gap by 3% on average, while Abbe numbers were about a quarter too high, and absorption near the edge was often only half the measured."}, "notes": ["Local fields would lower the index and the absorption most for light polarised perpendicular to its layers. In our tests on four layered semiconductors, that index less the one within the layers was 0.2 to 0.6 too high, so a large birefringence may be half the real one, and a small one many times too small or of the wrong sign. If p, d or f levels of Hg form a band edge, spin–orbit coupling mixes them, which can shrink the spread between polarisations.", "The onsets share the error of HSE06's gap. In our tests on 31 oxides and halides of Zn, Cd, Ga, In, Ge, Sn or Sb, HSE06's gap was nearly always narrower than the measured one, by 0.55 eV on average.", "Coordinates of k are in the reciprocal axes of the conventional cell.", "The remaining notes are on the crystal's structure and ground state.", "The gap of a halide in r²SCAN+rVV10 is typically 25 to 35% too narrow, by our tests."], "caution": "The crystal's structure or ground state is in some doubt; see the notes after the results.", "values": {"refractive_index_at_long_wavelengths": 1.67, "electronic_permittivity": 2.79, "refractive_index_at_589_nm": 1.71, "refractive_index_at_589_nm_by_polarisation": {"at 21° from b": 1.61, "at 37° from a": 1.63, "at 36° from c": 1.88}, "birefringence_at_long_wavelengths": 0.211, "birefringence_at_589_nm": 0.272, "abbe_number": 20, "onset_of_direct_absorption_at_1_per_μm_eV": 4.22, "onset_above_band_gap_eV": 0.53, "onset_of_direct_absorption_at_10_per_μm_eV": 4.23, "direct_absorption_at_589_nm_per_μm": 0, "efficiency_of_an_ideal_solar_cell_0.5_μm_thick_by_direct_absorption_percent": 0.0}, "structure": {"cell": {"a": 5.506, "b": 5.641, "c": 7.128, "alpha": 69.27, "beta": 80.82, "gamma": 92.34}, "sites": [["Hg", "2i", 0.4124, 0.5965, 0.3385], ["Ge", "1a", 0, 0, 0], ["Ge", "1b", 0, 0, 0.5], ["F", "2i", -0.0138, 0.3324, 0.3896], ["F", "2i", 0.1143, 1.0483, 0.7242], ["F", "2i", 0.2427, 0.7961, 0.0646], ["F", "2i", 0.2033, 0.2633, 0.9669], ["F", "2i", 0.3087, 0.0401, 0.3724]], "relaxed_in": "r²SCAN+rVV10", "starting_structure": "a guess, made by putting other elements into another crystal's structure, and relaxing or resizing it with learned potentials"}, "ground_state": {"method": "r²SCAN+rVV10", "program": "dft", "energy_above_hull_meV_per_atom": 0, "magnetic_order": "none"}, "notes_on_the_results": {"notes": ["Every transition is moved up by 0.82 eV, which makes the least direct gap 4.22 eV, as in HSE06. The band gap in HSE06 is 3.69 eV, and without phonons nothing is absorbed between the two.", "The transition across r²SCAN+rVV10's least direct gap, at the zone-boundary point k = (0.5, 0, 0.5), is allowed: its Kane energy 2|p|²/m is 1.76 eV, as a mean over polarisations.", "Some polarisation reaches 1 per μm at 4.22 eV, and at 4.30 eV all of them do, a spread of 0.08 eV. The first polarisation lies at 43° from c and the last at 18° from b, 90° apart.", "Up to 11 eV, the mean ε₂, smoothed by 0.1 eV, has peaks of 4.7 at 4.4 eV, 1.4 at 7.0 eV and 2.3 at 8.7 eV.", "The remaining notes are on the crystal's structure and ground state.", "The crystal's relaxation moved far from the starting structure."]}, "run_times": {"this_property": ["HSE06 single point with band energies (14 atoms, 48 k-points, bands at 6 k-points): 51 s on 16 vCPUs (Intel Xeon).", "r²SCAN+rVV10 single point with independent-particle optics (14 atoms, 96 k-points, 48-point k-mesh for the optics, 113 bands, k·p interpolation between the k-points): 20 s on 16 vCPUs (AMD EPYC).", "r²SCAN+rVV10 single point with independent-particle optics (14 atoms, 96 k-points, 1 k-point for the optics, 23 empty bands): 21 s on 16 vCPUs (Intel Xeon).", "Together these used 25 vCPU-minutes."]}}